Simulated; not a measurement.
{"formula": "MnI2", "space_group": "P-3m1", "property": "relaxed structure and ground state", "method": {"name": "r²SCAN0", "program": "dft", "in_general": "The crystal is relaxed with density functional theory in a plane-wave PAW code, using r²SCAN0, a hybrid of r²SCAN with a quarter of exact exchange, with spin. DFT starts from a learned potential's guess (PET-MAD or PET-OMat) where that lies near the starting structure, and from the starting structure too where the guess goes far. A few collinear magnetic orders are tried wherever a moment survives, and the relaxation keeps the starting symmetry unless such an order lowers it. All this is at 0 K, for perfectly ordered crystals, without zero-point energy, spin–orbit coupling, a Hubbard U or long-range dispersion forces. Here r²SCAN relaxes each crystal first and searches its magnetic orders. r²SCAN0 then relaxes it again on a coarser k-mesh, and its energy is corrected to the usual mesh by the change that r²SCAN shows between the two. In HSE06, where we tested it, that leaves an error of about 2 meV per atom in an insulator, and up to 20 in a metal. Where both functionals give a crystal no moments and a gap of over 0.15 eV, and r²SCAN shows that the coarser mesh displaces its structure, that is corrected in the same way.", "caveats": ["Spin–orbit coupling, which is left out, may narrow this gap. In our tests on 207 iodides, pooled over methods from PBE and r²SCAN to hybrids and G₀W₀, it took 0.2 eV off the gap in the median, and up to 0.5."]}, "structure": {"cell": {"a": 4.171, "c": 7.137}, "sites": [["Mn", "1a", 0, 0, 0], ["I", "2d", "1/3", "2/3", 0.2326]], "relaxed_in": "r²SCAN0", "starting_structure": "a calculated one from the Materials Project", "before_relaxation": {"space_group": "P-3m1", "cell": {"a": 4.169, "c": 7.146}, "sites": [["Mn", "1a", 0, 0, 0], ["I", "2d", "1/3", "2/3", 0.2309]]}}, "values": {"volume_Å3_per_atom": 35.83, "density_g_per_cm3": 4.77, "formation_energy_eV_per_atom": -1.083, "band_gap_eV": 4.64, "least_direct_gap_eV": 4.87, "magnetic_order": "antiferromagnetic", "net_spin_moment_μB_per_formula_unit": 0.0, "largest_atomic_spin_moment_μB": 4.68}, "measured": ["Measured at an unlisted temperature: a = 4.160 Å and c = 6.820 Å (Wyckoff, Crystal Structures, volume 1, 1963; COD 9009110). The relaxed volume is 5.2% larger. Only the cell is compared, since that entry's coordinates are uncertain."], "notes_on_the_results": {"notes": ["Relaxed MnI₂: space group P-3m1, 3 atoms in the primitive cell, 35.83 Å³ per atom, 4.77 g/cm³", "Neighbours: Mn has 6 I at 2.92 Å [MnI₆ octahedron]. I has 3 Mn at 2.92 Å.", "The strongest bonds, judged by their lengths, form layers, and the shortest contact between those is I–I at 4.51 Å.", "Formation energy: −1.083 eV per atom, from antiferromagnetic δ-Mn (space group Im-3m, not its usual form) and solid I₂ (space group Cmce).", "Magnetism: undecided, since its best parallel and opposed orders are too close to rank. The results here are for the one that is antiferromagnetic, with no net moment. Spins are parallel out to 4.17 Å, and opposed in all of the Mn–Mn pairs at 7.14 Å and in none at 7.22 Å. The spins form alternating (001) layers, 7.1 Å apart. The moments within atomic spheres, whose radii are about 0.4 of each atom's shortest bond and so grow with it, are Mn ±4.68, I ±0.05 μB. The orders were searched in r²SCAN and in r²SCAN with a U, and the latter's best with opposed spins was then relaxed in r²SCAN0, as were parallel spins. In r²SCAN0 it lies 0.5 meV per Mn below them, which is too little to rank them. In r²SCAN itself, the best order with opposed spins lies 2.4 meV per Mn below parallel spins.", "r²SCAN had relaxed the crystal to 35.53 Å³ per atom.", "Band gap (r²SCAN0): 4.64 eV, indirect. The least direct gap is 4.87 eV. That is in the zone of the magnetic cell, which is twice as large as the crystal's primitive cell and folds its bands. Spin–orbit coupling, which is left out, may narrow this gap. In our tests on 207 iodides, pooled over methods from PBE and r²SCAN to hybrids and G₀W₀, it took 0.2 eV off the gap in the median, and up to 0.5. On this structure r²SCAN's gap is 2.19 eV, and its least direct gap is 2.39 eV."]}, "run_times": {"this_calculation": ["r²SCAN single point, 15 runs (spin-polarised): from 3 s (3 atoms, 75 k-points, light settings) to 14 s (12 atoms, 48 k-points) on 4 vCPUs, summing to 1.9 min.", "r²SCAN single point (12 atoms, 90 k-points, spin-polarised): 14 s on 16 vCPUs (Intel Xeon).", "r²SCAN relaxation, 3 runs (3 atoms, spin-polarised): from 10 s (144 k-points, 7 steps) to 14 s (450 k-points, 3 steps) on 4 vCPUs, summing to 34 s.", "r²SCAN relaxation, 2 runs (spin-polarised): 8 s (6 atoms, 288 k-points, 6 steps) and 23 s (12 atoms, 144 k-points, 4 steps) on 16 vCPUs (Intel Xeon).", "r²SCAN+U single point, 14 runs (spin-polarised): from 5 s (3 atoms, 72 k-points, light settings) to 29 s (12 atoms, 48 k-points, light settings) on 4 vCPUs (Intel Xeon), summing to 2.9 min.", "r²SCAN0 single point (12 atoms, 48 k-points, spin-polarised): 54 s on 32 vCPUs (AMD EPYC).", "r²SCAN0 single point, 2 runs (spin-polarised): 31 s (3 atoms, 192 k-points) and 96 s (6 atoms, 96 k-points) on 16 vCPUs.", "PBEsol+U single point, 3 runs (spin-polarised): from 3 s (3 atoms, 36 k-points) to 5 s (6 atoms, 16 k-points) on 4 vCPUs, summing to 12 s.", "r²SCAN0 single point (12 atoms, 48 k-points, spin-polarised): 13 min on 32 vCPUs (AMD EPYC).", "r²SCAN0 single point, 2 runs (spin-polarised): 39 s (3 atoms, 192 k-points) and 2.6 min (6 atoms, 96 k-points) on 16 vCPUs (Intel Xeon).", "r²SCAN0 relaxation, 2 runs (spin-polarised, 4 steps): 79 s (3 atoms, 192 k-points) and 3.6 min (6 atoms, 96 k-points) on 16 vCPUs (Intel Xeon).", "r²SCAN0 relaxation (12 atoms, 48 k-points, spin-polarised, 4 steps): 2.9 min on 32 vCPUs (AMD EPYC).", "r²SCAN single point with band energies, 2 runs (6 atoms, 225 k-points, spin-polarised): 21 s (bands at 20 k-points) and 33 s (bands at 60 k-points) on 4 vCPUs (Intel Xeon).", "r²SCAN0 single point with band energies (6 atoms, 36 k-points, bands at 2 k-points, spin-polarised): 32 s on 16 vCPUs (Intel Xeon).", "Together these used 12 vCPU-hours."]}}